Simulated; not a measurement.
{"title": "A matched pair for the selective deposition of Si₃N₄: SiH₂I₂, with no inhibitor, on Cu(111) and on SiOCH", "precursor": "SiH₂I₂ [diiodosilane]", "series": ["Selective deposition: each precursor, with no inhibitor, on two surfaces. The first is bare Cu(111), and the second is methylated amorphous SiO₂ (a model of SiOCH), with 2.8 Si–CH₃ and 1.4 OH per nm²"], "method": "Plane-wave PAW DFT, on periodic slabs. Learned potentials quenched any glass and proposed the poses and paths, and r²SCAN+rVV10 refined the lowest, so it gives the structures, bond lengths and charges. The other functionals' energies are single points on those structures, with hybrids only where the slab has a gap. A lower pose or path may exist, and only a few sorts of first reaction were searched.", "known_errors": "Such calculations failed our test of whether they predict a measured selectivity. A kinetic rule, which we fixed beforehand, turned their energies into a call of growth on one surface, on the other, or with no selectivity. It was right for 22 of 50 published cases (44%), where always saying “no selectivity” is right for 25. Of the 25 selective cases it got 6 and had 3 backwards, and it called 9 of the other 25 selective. Where all the functionals agreed it was right for 19 of 38. On 24 further cases it got 11, as does that same guess. This tests the slabs, the energies and that rule together, and says nothing of any one energy's accuracy. The simpler comparisons of rates that are given here weren't tested themselves, and neither they nor the methods' agreement should be read as a forecast of whether or where a film grows. Each surface is one small, ideal patch, which is taken to stay as it is. A rate is that of the most reactive site that was found, however scarce, so a face with few such sites can seem as reactive as one with many. Steps, grain boundaries, dirt, later reactions, the precursor's decomposition in the gas and the growth of nuclei are left out, so a ratio of first steps' rates isn't a film's selectivity. This method's transition states missed our check against measurements: r²SCAN+rVV10 put 18 of 19, mostly of small molecules on silicon and metals, lower against the gas than experiments do, and was off by 0.38 eV on average (76% of their mean size, or 3.7 decades in a rate at 250 °C), and rev-vdW-DF2 by 0.30 eV (59%). A second check judged r²SCAN+rVV10's mean errors by pass marks that we fixed beforehand. Its measurements are mostly of small molecules, and its desorptions mostly of weakly bound ones, near 200 K. The 55 free-energy barriers to desorption from metals were 22% off, mostly too high, which passes, but is no better than guessing one value for all (rev-vdW-DF2 was 30% off, mostly too low, and misses). Without Au and Ag r²SCAN+rVV10's error is 32%, which would miss. The 31 on bare oxides and graphite were 18% off, which passes (rev-vdW-DF2 was 29% off, and misses). The 20 prefactors of desorption were 1.5 decades off, mostly too high, which only just passes, but is no better than guessing one value for all. The 16 free-energy barriers to a first reaction on metals were 26% off, mostly too low, which misses (rev-vdW-DF2 was 26% off, mostly too low, and misses). The 14 free-energy barriers to a layer's decomposition on metals were 51% off, mostly too high, which misses, and is no better than guessing one value for all (rev-vdW-DF2 was 50% off, and misses). The worst was four times too high, in a perfect layer that left its fragments no free site, and 3 more layers gave no value. The 10 chances that a precursor reacts at a collision were 4.2 decades off, too high in 8, which misses, and is no better than guessing one value for all (rev-vdW-DF2 was 4.0 decades off, too high in 8, and misses). About half of those references are our estimates from the dose that saturates a face, whereas the calculation is for its best site. The 12 chances that H₂ or CH₄ reacts at a collision with a metal were 1.6 decades off, too high in 12, which passes (rev-vdW-DF2 was 1.0 decades off, too high in 10, and passes). The 43 full layers' densities were 27% off, which misses. On metals the outcome was right for 42 of 43 molecules that react on heating, and 18 of 27 that leave whole, which misses. Another 5 of its slowest cases hadn't ended. No rate was checked for a precursor of Mo, Ru or Hf, on a native oxide, or for any precursor on a layer. The SiOCH slab may not be in its lowest form. ", "definitions": "Energies are electronic ones, in eV, with no zero-point term. A binding energy, a top and a reaction energy count from the surface and the molecule apart, and are negative where they lie lower. A reaction's top is its highest saddle, or what stands in for one, and its products may lie higher still. Its barrier is that top above the whole molecule's bound state, as it's given. No barrier was searched between that state and the gas or a path's start, so the desorption barrier is taken as the binding's size. A reaction's values are those of the site where its path was followed, and its product may lie lower at another. A table of the fastest reaction's rates takes each method's own fastest at each temperature. A star marks what is bound to the surface, and ·H a molecule or ligand that has taken up a hydrogen.", "rates": {"about": "Rates are by transition-state theory, from each named method's energies on r²SCAN+rVV10's structures, with a value for each temperature. The spread is the range of the methods' logarithms. rev-vdW-DF2 and optB88-vdW are close kin, so their agreement shows little. Gases are ideal, with their translation, rigid rotation, symmetry number and spin. Calculated vibrations are r²SCAN+rVV10's harmonic ones, of the whole molecule and of the surface's light atoms that it engages. A small imaginary one counts as real, and any under 50 cm⁻¹ is raised to that. Estimated vibrations come from a rule of ours, which turns a gas's rigid motions into soft vibrations and is fitted to calculated ones, so their prefactors are only typical ones. On 919 calculated states, most of them outside that fit, it misses the free energy's thermal part by 12% on average (about 13-fold in a rate at 280 °C), and by far more with bulky ligands, so it's shifted to match a like calculated state where there is one. Every site is taken to cover 0.2 nm², to match the calculated one, to ignore its neighbours and to trap each molecule that strikes it while it's empty. Desorption follows from that by detailed balance. “At once” marks a constant over kT/h, about 10¹³ s⁻¹, where this theory fails and no spread is given. A reaction's rate is how fast an unreacted site is converted for good, if that were its only reaction. A product can fall back until its by-product leaves, or until a further step uses it up, which is assumed to take a second. Only the time that a site spends unreacted is counted, so a rate can exceed that step's. A reaction with no barrier, whose product lies below the bound molecule, is taken straight from the gas, with no wait as that molecule, so its rate is an upper limit. An H atom that splits off an arriving molecule on a metal is assumed not to return. The rate includes the wait for a molecule, so it can't exceed the collisions, and methods that all reach that limit may still differ on the barrier. Tunnelling, other conformers and a weakly bound molecule's free gliding are left out, so the spread isn't the whole error. These are single steps on an ideal face, and not rates of growth.", "celsius": [250, 400, 550], "pressures_Pa": {"precursor": 10}}, "surfaces": {"Cu(111)": {"is": "bare Cu(111)", "work_function_eV": {"r²SCAN+rVV10": 4.93}}, "SiOCH": {"is": "methylated amorphous SiO₂ (a model of SiOCH), with 2.8 Si–CH₃ and 1.4 OH per nm²", "note": "This is one patch of 1.5 nm² of one glass, whose sites differ from each other and from other patches'. It has strained small rings, and hollows about 5 Å deep. Its methyls are all on top, where a real low-k film also has them inside, and often pores.", "slab's_band_edges_from_the_vacuum_eV": {"r²SCAN+rVV10": {"highest_filled": -7.73, "lowest_empty": -1.43}, "HSE06-D3(BJ)": {"highest_filled": -8.57, "lowest_empty": -1.24}}}}, "precursor_on_the_clean_surfaces": {"Cu(111)": {"cell": "0.88 nm², 64 atoms before the gas, 4×4 k-points and 510 eV", "doubts": ["Some of these results are doubtful; see the notes after them."], "whole_molecule": {"held_by": "2 bonds between its Si and the face's Cu and 6 bonds between its I and the face's Cu", "shortest_distances_Å": {"its Si to the face's Cu": 2.38, "its I to the face's Cu": 2.66}, "its_most_stretched_bond": "Si–I, by 22%", "bader_charge_of_the_bound_molecule_e": -0.34, "binding_energy_eV": {"r²SCAN+rVV10": -2.56, "rev-vdW-DF2": -2.02, "optB88-vdW": -1.96, "spread": "0.60 eV (23%)"}, "vibrations": "calculated", "desorption": {"log10_prefactor_per_second_at_400_C": 16.2, "log10_rate_constant_per_second": {"r²SCAN+rVV10": [-7.3, -2.0, 1.3], "rev-vdW-DF2": [-2.1, 2.0, 4.6], "optB88-vdW": [-1.4, 2.5, 5.0], "spread": [5.9, 4.5, 3.7]}}}, "fastest_reaction_by_r²SCAN+rVV10_at_400_C": {"equation": "SiH₂I₂ → SiH₂I* + I*", "doubts": ["Some of these results are doubtful; see the notes after them."], "sort": "scission of its Si–I bond", "bader_charge_of_the_gas's_atoms_at_its_end_e": -0.36, "reaction_energy_eV": {"r²SCAN+rVV10": -2.66, "rev-vdW-DF2": -2.06, "optB88-vdW": -1.99, "spread": "0.67 eV (25%)"}, "vibrations": "calculated", "notes_on_the_results": {"doubts": ["No barrier was found on the path to its product, so its rate is an upper limit."]}}, "other_reactions": [{"equation": "SiH₂I₂ → SiHI₂* + H*", "r²SCAN+rVV10": {"top_eV": -1.25, "reaction_energy_eV": -1.69}}], "notes_on_the_results": {"doubts": ["The bound molecule has a bond far longer than in the gas (Si–I, by 22%), so it's only loosely called whole."]}}, "SiOCH": {"cell": "1.45 nm², 109 atoms before the gas, 1×1 k-points and 540 eV", "whole_molecule": {"held_by": "1 hydrogen bond between its I and the face's H", "shortest_distances_Å": {"its I to the face's H": 2.76}, "bader_charge_of_the_bound_molecule_e": 0.07, "binding_energy_eV": {"r²SCAN+rVV10": -0.56, "rev-vdW-DF2": -0.56, "optB88-vdW": -0.78, "HSE06-D3(BJ)": -0.85, "ωB97M-V": -0.65, "spread": "0.29 eV (52%)"}, "vibrations": "calculated", "desorption": {"log10_rate_constant_per_second": {"r²SCAN+rVV10": [12.6, "at once", "at once"], "rev-vdW-DF2": [12.7, "at once", "at once"], "optB88-vdW": [10.5, 11.9, 12.8], "HSE06-D3(BJ)": [9.9, 11.5, 12.4], "ωB97M-V": [11.8, 12.9, "at once"], "spread": [2.8, null, null]}}}, "fastest_reaction_by_r²SCAN+rVV10_at_400_C": {"equation": "O–H* + SiH₂I₂ → O–SiH₂I* + HI", "sort": "exchange of its I with the face's O–H", "lengths_at_its_top_Å": {"O–H, parting": 0.99, "Si–I, parting": 2.75, "H–I, forming": 2.36, "Si–O, forming": 1.87}, "barrier_eV": {"r²SCAN+rVV10": 0.83, "rev-vdW-DF2": 0.89, "optB88-vdW": 0.94, "HSE06-D3(BJ)": 0.94, "ωB97M-V": 0.92, "spread": "0.11 eV (13%)"}, "top_eV": {"r²SCAN+rVV10": 0.27, "rev-vdW-DF2": 0.33, "optB88-vdW": 0.16, "HSE06-D3(BJ)": 0.09, "ωB97M-V": 0.26, "spread": "0.24 eV (89%)"}, "reaction_energy_with_the_by_product_in_the_gas_eV": {"r²SCAN+rVV10": -0.52, "rev-vdW-DF2": -0.48, "optB88-vdW": -0.65, "HSE06-D3(BJ)": -0.6, "ωB97M-V": -0.62, "spread": "0.17 eV (33%)"}, "desorption_barrier_of_the_by_product_eV": {"r²SCAN+rVV10": 0.19, "rev-vdW-DF2": 0.16, "optB88-vdW": 0.23, "HSE06-D3(BJ)": 0.25, "ωB97M-V": 0.2, "spread": "0.09 eV (47%)"}, "vibrations": "calculated", "log10_prefactor_per_second_at_400_C": 11.1}, "other_reactions": [{"equation": "O–H* + SiH₂I₂ → O–SiHI₂* + H₂", "r²SCAN+rVV10": {"top_eV": 0.9, "reaction_energy_with_the_by_product_in_the_gas_eV": -1.3}}]}}, "comparison": {"about": "These are calculated steps on ideal slabs, and no forecast of whether or where a film grows, even where the methods agree. A rule that we built on such steps called 22 of 50 published cases of selective deposition rightly (44%), where always saying “no selectivity” gets 25. What follows comes from the same states as the rates above. The precursor's uptake is how often an empty site gains it for at least a second. Where the bound molecule stays that long, every collision is assumed to count, less any that a calculated saddle before that state turns back. Otherwise it's the collisions times the chance of its likeliest reaction that leaves its central atom there. It has a range where a product can fall back or carry that atom off, or where the whole molecule, if it ignored its neighbours, would fill most sites but leaves within a second, as the further step that uses that state up takes a second or no time. Where r²SCAN+rVV10 has a by-product leave within that second, its calculated exit is the further step, and gives no range.", "log10_of_the_precursor's_uptake_on_Cu(111)_over_that_on_SiOCH": {"r²SCAN+rVV10": [9.4, 8.5, 8.0], "rev-vdW-DF2": [10.0, 9.0, 8.4], "optB88-vdW": [8.3, 7.7, 7.3], "spread": [1.7, 1.3, 1.1]}, "at_400_C": "By r²SCAN+rVV10, on Cu(111) the precursor binds by 2.6 eV and stays, and is assumed to be taken up at every collision, which is an upper limit, as any barrier on its way in is left out. On Cu(111) its bound state already has a bond far longer than in the gas, and so is partly reacted. On SiOCH the precursor is taken up by reacting (O–H* + SiH₂I₂ → O–SiH₂I* + HI), at about 10^-4 s⁻¹. Its calculated uptake is at least tenfold faster on Cu(111) by all 3 methods."}, "run_times": {"about": "Measured hours of all the calculations that this pair draws on, most of which other records share. A card is a GPU.", "programs": ["dft", "dft", "PET-MAD-S 1.6.0", "simple-dftd3 1.7"], "r²SCAN+rVV10": {"core_hours": 171.54}, "rev-vdW-DF2": {"core_hours": 16.03}, "optB88-vdW": {"core_hours": 15.57}, "HSE06-D3(BJ)": {"core_hours": 19.3}, "ωB97M-V": {"core_hours": 25.62, "card_hours": 0.01}, "searches, and other runs": {"core_hours": 73.13, "card_hours": 0.05}}}